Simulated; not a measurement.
{"formula": "ReBrCl3", "space_group": "C2/m", "property": "a calculation that gave no result", "of": {"calculation": "magnetocrystalline anisotropy", "settings": {"functional": "r2SCAN", "self-consistent": false}}, "method": {"name": "magnetocrystalline anisotropy, for the crystal as relaxed in r²SCAN+rVV10", "program": "dft"}, "notes": ["The remaining notes are on the crystal's structure and ground state.", "The crystal's structure is within 0.1 Å of space group Immm.", "Without a U, the gap in r²SCAN+rVV10 of a compound with moments on an open d shell can be several times too narrow.", "With spin–orbit coupling a gap in r²SCAN+rVV10 is usually too narrow, so it needn't be nearer the real one than the gap without.", "The magnetic orders were compared without spin–orbit coupling, which is strong on Re, and can change which is lowest.", "r²SCAN+rVV10 can choose the wrong magnetic order, or give one to a crystal that really has none."], "structure": {"cell": {"a": 12.011, "b": 6.563, "c": 7.945, "beta": 130.86}, "sites": [["Re", "4g", 0, 0.203, 0], ["Br", "4i", 0.3111, 0, 0.8162], ["Cl", "4i", 0.2121, 0, 0.2067], ["Cl", "8j", 0.0035, 0.2352, 0.2915]], "relaxed_in": "r²SCAN+rVV10", "starting_structure": "a calculated one, made by putting other elements into a structure from the Materials Project or the Crystallography Open Database and relaxing it with the learned potential PET-OMat"}, "ground_state": {"method": "r²SCAN+rVV10", "program": "dft", "energy_above_hull_meV_per_atom": 4, "magnetic_order": "antiferromagnetic"}, "notes_on_the_results": {"notes": ["The anisotropy is not settled, since second variation couldn't be solved, and self-consistent runs alone aren't made for an order of so low a symmetry. The finest k-mesh has 24 points, with a smearing of 0.05 eV."]}, "run_times": {"this_calculation": ["r²SCAN single point with force-theorem magnetic anisotropy, stopped by an error (20 atoms, 24 k-points, spin-polarised): 44 s on 16 vCPUs (Intel Xeon).", "r²SCAN single point (20 atoms, 24 k-points, spin-polarised): 48 s on 4 vCPUs (Intel Xeon).", "pymatgen, Ewald sums of magnetic dipoles: 1 s on 4 vCPUs (AMD EPYC).", "Together these used 15 vCPU-minutes."]}}